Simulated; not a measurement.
{"formula": "SrHfS3", "space_group": "Pnma", "property": "phonon spectrum", "method": {"name": "harmonic phonons by finite displacements in r²SCAN", "program": "The DFT code for the forces and phonopy 4.13 for the interpolation, with our own scripts for the force constants and sums", "known_error": "In our tests of r²SCAN on insulators without moments, the highest optical frequency at Γ, without any longitudinal shift, was typically 1.3% from the measured one (91 crystals) and the entropy at 298 K 1.2% (62), with nine in ten within about 6 and 4%, but one soft polar mode was 30% too low."}, "notes": ["The force constants are from frozen waves at 8 distinct wavevectors, on a superlattice that is at least 13 Å across.", "The LO–TO splitting is from Born charges and ε∞ found by perturbation theory with r²SCAN.", "The sums over the modes are given whether or not the crystal survives to each temperature, and leave out anharmonicity and thermal expansion.", "An instability between the calculated wavevectors could be missed, as could a weak one to a uniform strain.", "The Debye temperature is that of a Debye spectrum with the same mean frequency, and can lie far from the usual one, which rests on the sound waves.", "The dispersion's lines are in the reciprocal axes of the conventional cell, and run from Γ up to the wave that doubles the primitive cell. A point with * is interpolated, which is least sure for the lowest branches, and can make a real mode imaginary. At ζ = 0 the longitudinal modes have their shift for that direction.", "Wavevectors q are in the reciprocal axes of the conventional cell.", "The values leave out spin–orbit coupling.", "The remaining notes are on the crystal's structure and ground state.", "The gap in r²SCAN is typically 20 to 30% too narrow, by our tests.", "With spin–orbit coupling a gap in r²SCAN is usually too narrow, so it needn't be nearer the real one than the gap without."], "caution": "The crystal's structure or ground state is in some doubt; see the notes after the results.", "structure": {"cell": {"a": 7.088, "b": 9.746, "c": 6.741}, "sites": [["Sr", "4c", 0.0768, 0.25, 0.4768], ["Hf", "4a", 0, 0, 0], ["S", "4c", 0.4823, 0.25, 0.5941], ["S", "8d", 0.1981, 0.548, 0.694]], "relaxed_in": "r²SCAN", "starting_structure": "a calculated one from the Materials Project"}, "values": {"has_imaginary_modes": false, "highest_frequency_cm-1": 421, "optical_frequencies_at_gamma_cm-1": [43, 49, 63, 70, 76, 78, 78, 80, 80, 85, 89, 94, 102, 111, 114, 124, 125, 126, 127, 130, 138, 139, 144, 147, 150, 159, 163, 163, 167, 168, 173, 181, 186, 188, 191, 197, 204, 212, 220, 223, 234, 238, 238, 238, 246, 281, 287, 289, 294, 297, 300, 303, 306, 308, 396, 399, 421], "frequencies_at_zone_boundary_cm-1": {"q = (0, 1/2, 0)": [36, 36, 42, 42, 74, 74, 74, 74, 85, 85, 85, 85, 86, 86, 92, 92, 114, 114, 116, 116, 134, 134, 136, 136, 149, 149, 153, 153, 163, 163, 164, 164, 166, 166, 179, 179, 198, 198, 204, 204, 228, 228, 231, 231, 235, 235, 240, 240, 286, 286, 293, 293, 301, 301, 304, 304, 392, 392, 411, 411], "q = (0, 1/2, 1/2)": [44, 44, 59, 59, 66, 66, 72, 72, 80, 80, 81, 81, 110, 110, 120, 120, 124, 124, 124, 124, 131, 131, 133, 133, 147, 147, 152, 152, 152, 152, 155, 155, 176, 176, 179, 179, 205, 205, 210, 210, 219, 219, 220, 220, 244, 244, 244, 244, 292, 292, 294, 294, 302, 302, 303, 303, 399, 399, 401, 401], "q = (1/2, 0, 1/2)": [44, 44, 47, 47, 61, 61, 61, 61, 70, 70, 77, 77, 85, 85, 88, 88, 98, 98, 123, 123, 135, 135, 152, 152, 155, 155, 156, 156, 160, 160, 160, 160, 180, 180, 194, 194, 209, 209, 209, 209, 214, 214, 218, 218, 241, 241, 247, 247, 278, 278, 288, 288, 299, 299, 308, 308, 382, 382, 408, 408], "q = (0, 0, 1/2)": [50, 50, 56, 56, 59, 59, 68, 68, 74, 74, 84, 84, 99, 99, 105, 105, 117, 117, 134, 134, 134, 134, 139, 139, 144, 144, 149, 149, 161, 161, 165, 165, 175, 175, 185, 185, 191, 191, 214, 214, 216, 216, 222, 222, 244, 244, 248, 248, 289, 289, 298, 298, 298, 298, 303, 303, 385, 385, 410, 410], "q = (1/2, 1/2, 1/2)": [51, 51, 51, 51, 60, 60, 60, 60, 74, 74, 74, 74, 86, 86, 86, 86, 128, 128, 128, 128, 138, 138, 138, 138, 157, 157, 157, 157, 168, 168, 168, 168, 178, 178, 178, 178, 208, 208, 208, 208, 218, 218, 218, 218, 242, 242, 242, 242, 284, 284, 284, 284, 307, 307, 307, 307, 398, 398, 398, 398], "q = (1/2, 0, 0)": [54, 54, 56, 56, 69, 69, 74, 74, 75, 75, 89, 89, 94, 94, 108, 108, 111, 111, 127, 127, 128, 128, 139, 139, 139, 139, 147, 147, 161, 161, 166, 166, 173, 173, 191, 191, 193, 193, 216, 216, 218, 218, 223, 223, 242, 242, 245, 245, 294, 294, 298, 298, 303, 303, 303, 303, 388, 388, 410, 410], "q = (1/2, 1/2, 0)": [57, 57, 57, 57, 73, 73, 73, 73, 80, 80, 80, 80, 115, 115, 115, 115, 121, 121, 121, 121, 130, 130, 130, 130, 141, 141, 141, 141, 159, 159, 159, 159, 179, 179, 179, 179, 206, 206, 206, 206, 224, 224, 224, 224, 241, 241, 241, 241, 298, 298, 298, 298, 303, 303, 303, 303, 402, 402, 402, 402]}, "dispersion_cm-1": {"(ζ, 0, 0)": {"ζ = 0": [0, 0, 0, 43, 49, 63, 70, 78, 78, 79, 80, 85, 89, 94, 97, 102, 111, 114, 125, 126, 127, 127, 130, 138, 139, 144, 147, 150, 159, 163, 165, 167, 173, 181, 186, 188, 191, 197, 204, 211, 212, 223, 228, 234, 238, 238, 246, 252, 281, 287, 294, 297, 300, 303, 306, 308, 374, 396, 399, 421], "ζ = 1/4*": [33, 34, 54, 57, 59, 66, 72, 74, 79, 80, 84, 86, 90, 92, 92, 99, 105, 115, 127, 128, 130, 130, 135, 137, 145, 148, 150, 152, 153, 159, 167, 168, 170, 175, 188, 191, 193, 198, 200, 209, 217, 225, 225, 230, 240, 240, 244, 250, 288, 289, 295, 298, 299, 302, 306, 307, 378, 396, 399, 419], "ζ = 1/2": [54, 54, 56, 56, 69, 69, 74, 74, 75, 75, 89, 89, 94, 94, 108, 108, 111, 111, 127, 127, 128, 128, 139, 139, 139, 139, 147, 147, 161, 161, 166, 166, 173, 173, 191, 191, 193, 193, 216, 216, 218, 218, 223, 223, 242, 242, 245, 245, 294, 294, 298, 298, 303, 303, 303, 303, 388, 388, 410, 410]}, "(0, ζ, 0)": {"ζ = 0": [0, 0, 0, 43, 51, 63, 70, 76, 78, 78, 80, 84, 85, 89, 94, 102, 111, 114, 124, 125, 127, 130, 138, 139, 144, 147, 150, 159, 161, 163, 163, 167, 168, 173, 181, 188, 191, 197, 204, 212, 220, 223, 231, 234, 237, 237, 238, 246, 281, 287, 289, 294, 297, 300, 306, 308, 385, 396, 399, 421], "ζ = 1/4*": [21, 25, 43, 46, 50, 72, 73, 75, 79, 81, 82, 82, 86, 88, 93, 107, 108, 109, 119, 125, 128, 130, 137, 142, 147, 148, 154, 157, 158, 162, 163, 166, 168, 174, 175, 185, 193, 199, 202, 209, 222, 226, 232, 235, 236, 236, 237, 244, 283, 288, 290, 296, 297, 301, 305, 307, 387, 395, 403, 418], "ζ = 1/2": [36, 36, 42, 42, 74, 74, 74, 74, 85, 85, 85, 85, 86, 86, 92, 92, 114, 114, 116, 116, 134, 134, 136, 136, 149, 149, 153, 153, 163, 163, 164, 164, 166, 166, 179, 179, 198, 198, 204, 204, 228, 228, 231, 231, 235, 235, 240, 240, 286, 286, 293, 293, 301, 301, 304, 304, 392, 392, 411, 411]}, "(0, 0, ζ)": {"ζ = 0": [0, 0, 0, 43, 49, 63, 75, 76, 78, 80, 80, 85, 86, 89, 94, 102, 111, 114, 124, 125, 126, 130, 138, 139, 144, 147, 149, 155, 159, 163, 167, 168, 173, 175, 185, 186, 188, 191, 197, 212, 215, 220, 234, 237, 237, 238, 246, 251, 281, 287, 289, 294, 300, 303, 306, 308, 368, 396, 399, 421], "ζ = 1/4*": [30, 35, 52, 54, 62, 62, 67, 71, 74, 77, 81, 84, 88, 91, 94, 101, 115, 116, 130, 130, 133, 136, 142, 142, 143, 148, 149, 152, 154, 164, 165, 170, 171, 176, 184, 187, 187, 194, 198, 210, 219, 219, 228, 230, 239, 242, 248, 251, 282, 291, 291, 296, 298, 302, 305, 306, 373, 395, 399, 418], "ζ = 1/2": [50, 50, 56, 56, 59, 59, 68, 68, 74, 74, 84, 84, 99, 99, 105, 105, 117, 117, 134, 134, 134, 134, 139, 139, 144, 144, 149, 149, 161, 161, 165, 165, 175, 175, 185, 185, 191, 191, 214, 214, 216, 216, 222, 222, 244, 244, 248, 248, 289, 289, 298, 298, 298, 298, 303, 303, 385, 385, 410, 410]}}, "density_of_states": {"bin_width_cm-1": 25, "percent_of_modes": [0, 3, 11, 11, 6, 12, 13, 6, 10, 8, 0, 8, 6, 0, 0, 4, 3]}, "mean_frequency_cm-1": 180, "mean_frequency_by_element_cm-1": {"Sr": 106, "Hf": 113, "S": 227}, "debye_temperature_of_the_mean_frequency_K": 345, "widest_gap_cm-1": 60, "branch_groups": [{"branches": 48, "range_cm-1": [0, 252], "kinetic_energy_percent": {"S": 51, "Sr": 25, "Hf": 25}}, {"branches": 8, "range_cm-1": [278, 308], "kinetic_energy_percent": {"S": 99}}, {"branches": 4, "range_cm-1": [368, 421], "kinetic_energy_percent": {"S": 97}}], "zero_point_energy_meV_per_atom": 33.5, "vibrational_free_energy_meV_per_atom": {"50 K": 33, "100 K": 29, "200 K": 10, "298 K": -20, "600 K": -153, "1000 K": -388}, "vibrational_entropy_J_per_K_mol_atoms": {"50 K": 3.8, "100 K": 11.5, "200 K": 24.3, "298 K": 33.2, "600 K": 50.0, "1000 K": 62.6}, "isochoric_heat_capacity_J_per_K_mol_atoms": {"50 K": 7.3, "100 K": 15.1, "200 K": 21.3, "298 K": 23.1, "600 K": 24.5, "1000 K": 24.8}, "isochoric_specific_heat_at_298_K_J_per_g_K": 0.319, "mean_on_site_force_constant_N_per_m": {"Sr": 69, "Hf": 170, "S": 112}, "rms_displacement_along_one_axis_at_298_K_Å": {"Sr": 0.109, "Hf": 0.082, "S": 0.097}, "rms_displacement_along_one_axis_at_0_K_Å": {"Sr": 0.046, "Hf": 0.033, "S": 0.053}, "rms_displacement_by_axis_at_298_K_Å": {"Sr": {"a": 0.1, "b": 0.111, "c": 0.116}, "Hf": {"a": 0.081, "b": 0.08, "c": 0.085}, "S": {"a": 0.095, "b": 0.096, "c": 0.098}}}, "ground_state": {"method": "r²SCAN", "program": "dft", "energy_above_hull_meV_per_atom": 7, "magnetic_order": "none"}, "notes_on_the_results": {"notes": ["The optical frequencies at Γ are without the shift of the longitudinal modes, which takes none above the highest.", "The zone's boundary is listed only where a wave doubles the cell. The softest mode there has 66% of its kinetic energy on Hf, 17% on S and 17% on Sr, and moves the atoms mostly along c. Hf moves furthest.", "The remaining notes are on the crystal's structure and ground state.", "The crystal lies 7 meV per atom above another structure of this formula, one from OQMD in space group Pnma too but with its atoms arranged differently."]}, "run_times": {"this_property": ["r²SCAN single point (20 atoms, 64 k-points): 30 s on 4 vCPUs (AMD EPYC).", "r²SCAN single point, 80 runs: from 18 s (20 atoms, 64 k-points) to 63 s (40 atoms, 32 k-points) on 16 vCPUs (AMD EPYC), summing to 52 min.", "r²SCAN DFPT permittivity and Born charges with their ground state (20 atoms, 36 k-points, further k-points of its own for the field's response): 2.1 min on 16 vCPUs (AMD EPYC).", "phonopy, phonon spectrum and thermal properties from given force constants (20 atoms): 3 s on 4 vCPUs (AMD EPYC).", "phonopy, phonon density of states from given force constants (20 atoms): 3 s on 4 vCPUs (AMD EPYC).", "phonopy, phonon dispersion from given force constants (20 atoms): 2 s on 4 vCPUs (AMD EPYC).", "Together these used 14 vCPU-hours."]}}